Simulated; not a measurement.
{"formula": "MgCdTeSe", "space_group": "R3m", "property": "self-trapping of a carrier as a small polaron", "of": {"carrier": "hole"}, "method": {"name": "r²SCAN+rVV10 supercell at one k-point, searched from several distortions in PBEsol, with the carrier's self-interaction avoided by taking its energy from an orbital of the distorted, neutral cell and its forces from a run with a twentieth of it", "program": "VASP 6.6.1, with our DFT code for the permittivities", "known_error": "In 34 cases in oxides and halides, of which only three were free holes, it agreed with measurement on whether a carrier traps itself."}, "notes": ["The values leave out spin–orbit coupling.", "The remaining notes are on the crystal's structure and ground state.", "The gap in r²SCAN+rVV10 is typically 20 to 30% too narrow, by our tests.", "With spin–orbit coupling a gap in r²SCAN+rVV10 is usually too narrow, so it needn't be nearer the real one than the gap without."], "caution": "Some of these results are doubtful; see the notes after them.", "values": {"trapping_energy_eV": 0.0}, "structure": {"cell": {"a": 4.409, "c": 21.656}, "sites": [["Mg", "3a", 0, 0, 0], ["Cd", "3a", 0, 0, 0.4864], ["Te", "3a", 0, 0, 0.8709], ["Se", "3a", 0, 0, 0.364]], "relaxed_in": "r²SCAN+rVV10", "starting_structure": "a calculated one from the Alexandria database"}, "ground_state": {"method": "r²SCAN+rVV10", "program": "our DFT code", "energy_above_hull_meV_per_atom": 72, "magnetic_order": "none"}, "notes_on_the_results": {"notes": ["The supercell has 48 atoms, and its images lie 11.7 Å apart. In that cell, at one mean-value k-point, away from Γ, VASP relaxed three starting distortions with PBEsol, in which none bound the hole, and then the likeliest of them with r²SCAN+rVV10. In r²SCAN+rVV10, at that k-point, the undistorted cell's highest filled orbital is 79% on Te and 17% on Cd, counting only what lies within spheres about the atoms.", "No self-trapped hole was found. From the likeliest starting structure it spread too far to count as localised in both functionals, even when the forces that it exerts on the atoms were artificially increased. So the trapping energy is given as 0. A large polaron, wider than the cell, isn't ruled out.", "A starting distortion around a single atom was calculated for Te and Se, and for no other element. The valence-band top is mixed with Cd's 4d levels, which r²SCAN+rVV10 puts too high. That favours a free hole, so a hole that would trap itself may have been missed."]}, "run_times": {"this_property": ["Our DFT code, r²SCAN single point, 2 runs (4 atoms): 7 s (108 k-points) and 10 s (338 k-points) on 4 vCPUs (AMD EPYC).", "Our DFT code, r²SCAN single point with band energies, 2 runs (4 atoms, 108 k-points): 6 s (bands at 3 k-points) and 11 s (bands at 68 k-points) on 4 vCPUs (AMD EPYC).", "Our DFT code, r²SCAN DFPT Γ-point phonons, permittivity and Born charges with their ground state (4 atoms, 108 k-points, 256-point k-mesh for the density and further k-points of its own for the field's response): 78 s on 4 vCPUs (Intel Xeon 6975P-C)."]}}